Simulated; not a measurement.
{"formula": "V3RhAu", "space_group": "I4mm", "property": "altermagnetism and spin splitting", "method": {"name": "r²SCAN", "program": "dft", "known_error": "Its classing of a given order agreed with a second analysis for all 137 antiferromagnets in our tests, so it is as sure as the calculated order and structure."}, "notes": ["The values leave out spin–orbit coupling."], "caution": "The crystal's structure or ground state is in some doubt; see the notes after the results.", "values": {"is_altermagnet": false, "largest_spin_moment_within_a_sphere_μB": 0.76}, "structure": {"cell": {"a": 3.034, "c": 15.473}, "sites": [["V", "2a", 0, 0, 0], ["V", "2a", 0, 0, 0.1844], ["V", "2a", 0, 0, 0.5859], ["Rh", "2a", 0, 0, 0.7669], ["Au", "2a", 0, 0, 0.3926]], "relaxed_in": "r²SCAN", "starting_structure": "a calculated one from the Open Quantum Materials Database"}, "ground_state": {"method": "r²SCAN", "program": "dft", "energy_above_hull_meV_per_atom": 96, "magnetic_order": "antiferromagnetic", "kind_of_order_is_decided_in_this_method": false}, "notes_on_the_results": {"notes": ["In the calculated order, spins are opposed in all of the V1–V1 pairs at 3.03 Å and in none at 4.29 Å. An element's sites are numbered as they come in the structure. The real crystal's pattern can be another.", "It isn't an altermagnet, since a translation takes one spin's atoms to the other's, which makes the two spins' bands the same at every k-point. None of the orders that were searched is one.", "The remaining notes are on the crystal's structure and ground state.", "The magnetic order is undecided, since the lowest states are too close to rank with confidence. DFT often gives a metal weak moments that the real one lacks, so this one's may not be real."]}}